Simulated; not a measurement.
{"formula": "Fe5Co2", "space_group": "C2/m", "property": "magnetic moments under pressure", "method": {"name": "r²SCAN, from cells of slightly less and more volume with the shape and atoms relaxed, at 0 K", "program": "dft", "known_error": "In our tests of r²SCAN on three strongly magnetic metals, the net moment's fall with pressure was within 12% of the measured one in two of them, but three times too small in YFe₂, and in 29 crystals whose d ln m/d ln V was 1 or more, another meta-GGA found no magnetic order in half, and typically differed by a factor of two in the rest."}, "notes": ["The remaining notes are on the crystal's structure and ground state.", "r²SCAN puts the magnetic metals Cr, Fe and Co too low in energy beside many of their compounds, so one that has been made can seem unstable, most of all where that element is among its competing phases.", "r²SCAN can give a metal moments that are too large, or that the real one lacks, and can choose the wrong order."], "structure": {"cell": {"a": 16.36, "b": 4.006, "c": 2.465, "beta": 95.95}, "sites": [["Fe", "2a", 0, 0, 0], ["Fe", "4i", 0.1453, 0, 0.4222], ["Fe", "4i", 0.4276, 0, 0.2792], ["Co", "4i", 0.286, 0, 0.8581]], "relaxed_in": "r²SCAN", "starting_structure": "a calculated one from the Alexandria database"}, "values": {"log_moment_slope_with_log_volume": 0.44, "hydrostatic_bulk_modulus_GPa": 194}, "ground_state": {"method": "r²SCAN", "program": "dft", "energy_above_hull_meV_per_atom": 58, "magnetic_order": "ferromagnetic"}, "notes_on_the_results": {"notes": ["With 2% less and more volume (steps of 0.02 in ln V), and the shape and atoms relaxed, in the same magnetic order, the pressure changes by +4.09 and −3.67 GPa, which is a bulk modulus of 194 GPa. Each 1% of volume changes a by 0.34%, b by 0.32% and c by 0.34%, and the angles too.", "The integral of the spin density's size, which is 2.75 μB per atom, changes by −0.86% when squeezed and by +0.91% when stretched, so d ln m/d ln V is 0.44. The net moment changes by −0.101 and +0.112 μB per formula unit.", "The remaining notes are on the crystal's structure and ground state.", "The crystal lies 58 meV per atom above another structure of this formula, one from Alexandria in space group R-3m."]}, "run_times": {"this_property": ["r²SCAN relaxation in a fixed cell, 9 runs (7 atoms, 1,152 k-points, spin-polarised): from 24 s (1 step) to 52 s (2 steps) on 16 vCPUs (Intel Xeon), summing to 6.0 min."]}}